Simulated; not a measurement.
{"formula": "Ca2GeSe3", "space_group": "Immm", "property": "Seebeck coefficient against doping and temperature", "of": {"carriers": "holes"}, "method": {"name": "Boltzmann equation at a constant relaxation time, on r²SCAN's bands with spin–orbit coupling and without rVV10", "program": "The DFT code and BoltzTraP2 26.3.1", "known_error": "In our only tests with gaps over 1 eV in r²SCAN, on three oxides and TiCoSb, whose gaps reach 2.2 eV, it fell short of all 14 measured coefficients, typically by a third."}, "notes": ["BoltzTraP2 interpolated the bands from 708 k-points that symmetry leaves distinct, and misses further points near the edges by about 1 meV.", "Each mass is that of one parabolic band with as many holes and the same conductivity or Seebeck coefficient.", "While one sign of carrier conducts, the coefficient depends on how the relaxation time changes with energy, and not on its length. The second set of values has scattering in proportion to the density of states, which in doped crystals missed measurements by more, nearly always falling short, and sometimes had the wrong sign.", "The highest power factor is sought among the dopings of 10¹⁷ to 10²¹ per cm³ that give the coefficient the carriers' own sign, and leave the Fermi level within 0.5 eV of the gap.", "Doping only moves the Fermi level in the static crystal's bands, which is crude at 10²¹ per cm³. Phonon drag and polarons are left out, and whether the crystal can be so doped or so heated isn't calculated.", "The remaining notes are on the crystal's structure and ground state.", "The gap in r²SCAN+rVV10 is typically 20 to 30% too narrow, by our tests."], "caution": "Some of these results are doubtful; see the notes after them.", "values": {"net_doping_per_cm3": [1e+18, 1e+19, 1e+20, 1e+21], "seebeck_coefficient_microvolt_per_K": {"300 K": [641, 443, 250, 65], "600 K": [700, 502, 303, 97], "900 K": [722, 524, 325, 120]}, "seebeck_coefficient_with_scattering_by_density_of_states_microvolt_per_K": {"300 K": [591, 395, 214, 83], "600 K": [691, 493, 298, 102], "900 K": [714, 519, 320, 112]}, "seebeck_coefficient_by_axis_microvolt_per_K": {"a": {"300 K": [596, 399, 204, 40], "600 K": [673, 475, 279, 119], "900 K": [743, 546, 350, 187]}, "b": {"300 K": [645, 447, 254, 66], "600 K": [702, 503, 304, 96], "900 K": [721, 523, 324, 116]}, "c": {"300 K": [589, 391, 198, 38], "600 K": [669, 471, 276, 118], "900 K": [746, 548, 353, 195]}}, "conductivity_over_relaxation_time_1e18_per_ohm_m_s": {"300 K": [0.068, 0.68, 6.8, 67], "600 K": [0.065, 0.65, 6.5, 61], "900 K": [0.06, 0.6, 5.9, 54]}, "conductivity_over_relaxation_time_by_axis_1e18_per_ohm_m_s": {"a": {"300 K": [0.0089, 0.089, 0.83, 4.4], "600 K": [0.0062, 0.062, 0.59, 4.5], "900 K": [0.0056, 0.055, 0.55, 5.1]}, "b": {"300 K": [0.19, 1.9, 19, 190], "600 K": [0.19, 1.9, 19, 170], "900 K": [0.17, 1.7, 17, 150]}, "c": {"300 K": [0.0068, 0.067, 0.61, 3.1], "600 K": [0.0045, 0.045, 0.43, 3.1], "900 K": [0.004, 0.04, 0.39, 3.7]}}, "undoped_seebeck_coefficient_microvolt_per_K": {"900 K": -388}, "undoped_seebeck_coefficient_with_scattering_by_density_of_states_microvolt_per_K": {"900 K": -748}, "undoped_seebeck_coefficient_by_axis_microvolt_per_K": {"a": {"900 K": -317}, "b": {"900 K": -399}, "c": {"900 K": 620}}, "undoped_conductivity_over_relaxation_time_1e18_per_ohm_m_s": {"900 K": 0.0027}, "undoped_conductivity_over_relaxation_time_by_axis_1e18_per_ohm_m_s": {"a": {"900 K": 0.00023}, "b": {"900 K": 0.0077}, "c": {"900 K": 6.7e-05}}, "undoped_carriers_of_each_sign_per_cm3": {"900 K": 1.3e+16}, "fermi_level_below_the_valence_band_top_eV": {"300 K": [-0.12, -0.06, 0.0, 0.12], "600 K": [-0.3, -0.18, -0.06, 0.11], "900 K": [-0.5, -0.32, -0.13, 0.09]}, "conductivity_mass_in_electron_masses": {"300 K": [0.42, 0.42, 0.42, 0.42], "600 K": [0.43, 0.43, 0.43, 0.46], "900 K": [0.47, 0.47, 0.47, 0.52]}, "seebeck_mass_in_electron_masses": {"300 K": [3.1, 3.1, 3.2, 2.2], "600 K": [2.5, 2.5, 2.4, 1.7], "900 K": [2.0, 2.0, 1.9, 1.5]}, "highest_power_factor_over_relaxation_time_1e10_W_per_m_K2_s": {"300 K": 55, "600 K": 85, "900 K": 96}, "doping_at_that_power_factor_per_cm3": {"300 K": 3e+20, "600 K": 4e+20, "900 K": 5e+20}, "seebeck_coefficient_at_that_power_factor_microvolt_per_K": {"300 K": 154, "600 K": 182, "900 K": 190}, "gap_of_these_bands_eV": 1.56}, "structure": {"cell": {"a": 4.121, "b": 5.812, "c": 12.395}, "sites": [["Ca", "4i", 0, 0, 0.3336], ["Ge", "2a", 0, 0, 0], ["Se", "2d", 0.5, 0, 0.5], ["Se", "4j", 0.5, 0, 0.1613]], "relaxed_in": "r²SCAN+rVV10", "starting_structure": "a calculated one from the Alexandria database"}, "ground_state": {"method": "r²SCAN+rVV10", "program": "dft", "energy_above_hull_meV_per_atom": 68, "magnetic_order": "none"}, "notes_on_the_results": {"notes": ["The bands have a gap of 1.56 eV, against a gap of 1.57 eV without spin–orbit coupling.", "Within 0.3 eV of their top, the valence bands have maxima at a point near k = (0.12, 0.5, 0.5) (4 valleys) and at a point near k = (0.21, 0, 0) (2 valleys, 0.26 eV lower). Here k is in the reciprocal axes of the conventional cell. Valleys with a barrier of under 15 meV between them count as one.", "The undoped values hang on the gap, and the coefficient above all on the assumption that electrons and holes have the same relaxation time. At 900 K they hold only for a perfect crystal, since a real one's defects can outnumber so few carriers. At 900 K the coefficient can be tens of μV/K off, since the sums count no state over 18 kT from the Fermi level. At 300 and 600 K the gap is too wide for the sums to give them.", "The values without an axis are for grains of all orientations side by side. It can conduct under 5% as well along a and along c as it does at best, so the coefficient there is of little use."]}, "run_times": {"this_property": ["r²SCAN single point, 2 runs (6 atoms): 5 s (64 k-points) and 12 s (243 k-points) on 4 vCPUs (AMD EPYC).", "r²SCAN single point with band energies, 4 runs (6 atoms, 64 k-points): from 9 s (bands at 51 k-points) to 14 s (bands at 64 k-points) on 4 vCPUs (AMD EPYC), summing to 45 s.", "r²SCAN+SOC single point with band energies, 4 runs (6 atoms, 64 k-points): from 5 s (bands at 50 k-points) to 49 s (bands at 260 k-points) on 16 vCPUs, summing to 2.2 min.", "BoltzTraP2, band interpolation and Boltzmann transport (6 atoms, 5 bands, 708 irreducible k-points): 17 s on 4 vCPUs (AMD EPYC).", "BoltzTraP2, band interpolation and search for valleys (6 atoms, 5 bands, 708 irreducible k-points): 15 s on 4 vCPUs (AMD EPYC).", "Together these used 41 vCPU-minutes."]}}